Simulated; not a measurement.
{"formula": "Bi2O3", "space_group": "P2_1/c", "property": "refractive index and optical absorption", "method": {"name": "r²SCAN by independent particles, moved to HSE06's gap, without excitons, local fields, phonons or spin–orbit coupling", "program": "dft", "known_error": "In our tests on 54 crystals with direct gaps over 1.2 eV, it missed the refractive index measured below the gap by 3% on average, while Abbe numbers were about a quarter too high, and absorption near the edge was often only half the measured."}, "notes": ["If p, d or f levels of Bi form a band edge, spin–orbit coupling mixes them, which can brighten a weak or forbidden transition, though not one that parity forbids, and can shrink the spread between polarisations.", "The onsets share the error of HSE06's gap. In our tests on 56 compounds of Tl, Pb or Bi, HSE06 without spin–orbit coupling missed the measured gap by 0.5 eV on average, and was usually too wide.", "Coordinates of k are in the reciprocal axes of the conventional cell.", "The remaining notes are on the crystal's structure and ground state.", "With spin–orbit coupling a gap in r²SCAN is usually too narrow, so it needn't be nearer the real one than the gap without."], "caution": "Some of these results are doubtful; see the notes after them.", "structure": {"cell": {"a": 9.309, "b": 7.342, "c": 10.114, "beta": 102.54}, "sites": [["Bi", "4e", 0.073, 0.1275, 0.1643], ["Bi", "4e", 0.2103, 0.5943, 0.0732], ["Bi", "4e", 0.2909, 0.1152, 0.9335], ["Bi", "4e", 0.4149, 0.5958, 0.8189], ["O", "4e", 0.0712, 0.1324, 0.825], ["O", "4e", 0.2163, 0.5614, 0.5748], ["O", "4e", 0.2217, 0.0466, 0.3434], ["O", "4e", 0.2683, 0.1966, 0.6136], ["O", "4e", 0.3068, 0.6419, 0.2838], ["O", "4e", 0.4187, 0.6481, 0.0304]], "relaxed_in": "r²SCAN", "starting_structure": "a calculated one from the Materials Project"}, "values": {"refractive_index_at_long_wavelengths": 2.35, "electronic_permittivity": 5.53, "refractive_index_at_589_nm": 2.46, "refractive_index_at_589_nm_by_polarisation": {"at 19° from a": 2.41, "at 31° from c": 2.45, "along b": 2.51}, "birefringence_at_long_wavelengths": 0.082, "birefringence_at_589_nm": 0.101, "abbe_number": 17, "onset_of_direct_absorption_at_1_per_μm_eV": 3.54, "onset_above_band_gap_eV": 0.2, "onset_of_direct_absorption_at_10_per_μm_eV": 4.01, "direct_absorption_at_589_nm_per_μm": 0, "efficiency_of_an_ideal_solar_cell_0.5_μm_thick_by_direct_absorption_percent": 1.2}, "measured": ["Measured on Bi2O3 (monoclinic, P21/c): refractive index 2.45 (at 589 nm, only one index listed).", "Measured on Bi2O3 (α (bismite), P21/c): refractive index 2.42 (at 589 nm)."], "ground_state": {"method": "r²SCAN", "program": "dft", "energy_above_hull_meV_per_atom": 10, "magnetic_order": "none"}, "notes_on_the_results": {"notes": ["Every transition is moved up by 0.61 eV, which makes the least direct gap 3.41 eV, as in HSE06. The band gap in HSE06 is 3.34 eV, and without phonons nothing is absorbed between the two.", "The transition across r²SCAN's least direct gap, at a point near k = (0.5, 0, −0.17), is weak: its Kane energy 2|p|²/m is 0.04 eV, as a mean over polarisations. The first transition at that point whose mean Kane energy is 1 eV or more lies 0.69 eV higher.", "Some polarisation reaches 1 per μm at 3.46 eV, and at 3.70 eV all of them do, a spread of 0.23 eV. The first polarisation lies at 28° from c and the last at 32° from a, 74° apart.", "Up to 10 eV, the mean ε₂, smoothed, has a peak of 8.2 at 6.3 eV.", "Spin–orbit coupling, which is left out, narrows the least direct gap by 0.26 eV, and may move the onsets by as much.", "The remaining notes are on the crystal's structure and ground state.", "The crystal lies 10 meV per atom above another structure of this formula, a measured one (COD 1526458) in space group P2_1/c too but with its atoms arranged differently.", "The ground state's band edges weren't searched for again with spin–orbit coupling, so its gap with that may be too wide.", "Without spin–orbit coupling, a wide gap in r²SCAN of an oxide of Bi is typically within about 10% of the measured edge of absorption."]}, "run_times": {"this_property": ["HSE06 single point with band energies (40 atoms, 18 k-points, bands at 9 k-points): 86 s on 32 vCPUs (AMD EPYC).", "r²SCAN single point with independent-particle optics, 2 runs (40 atoms, 24 k-points): 35 s (1 k-point for the optics, 67 empty bands) and 17 min (136 empty bands) on 16 vCPUs (AMD EPYC).", "Together these used 5.6 vCPU-hours."]}}